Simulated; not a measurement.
{"formula": "Y3SnSe2", "space_group": "C2/c", "property": "Mössbauer parameters", "of": {"nucleus": "119Sn"}, "method": {"name": "r²SCAN+rVV10", "program": "dft", "known_error": "In our tests its isomer shifts missed 27 measured ones by 0.12 mm/s on average, and its splittings were typically a quarter off, and too large for tin(II)."}, "notes": ["The parameters are for atoms at rest. Velocities are for the γ ray of 23.87 keV. The splitting has the sign of eQVzz, for the excited level's tabulated quadrupole moment Q of −132 mb (Stone, IAEA, INDC(NDS)-0833, 2021).", "The isomer shift is against CaSnO₃ or SnO₂, from the density at the nucleus by a straight line that is fitted to the measured shifts of 27 sites. How well it ranks similar crystals hasn't been tested.", "Spin–orbit coupling is left out, which can move the gradients at and beside Sn. In our tests it moved some heavy elements' by next to nothing, and Bi's in Bi₂Se₃ by over half."], "structure": {"cell": {"a": 7.246, "b": 12.54, "c": 7.246, "beta": 109.45}, "sites": [["Y", "4c", 0.25, 0.25, 0], ["Y", "8f", 0.2438, 0.0851, 0.498], ["Sn", "4e", 0, 0.5822, 0.25], ["Se", "4e", 0, 0.2509, 0.25], ["Se", "4e", 0, 0.9167, 0.25]], "relaxed_in": "r²SCAN+rVV10", "starting_structure": "a calculated one from the Alexandria database"}, "values": {"sites": {"Sn": {"isomer_shift_mm_per_s": 1.87, "quadrupole_splitting_mm_per_s": 0.1, "Vzz_1e21_V_per_m2": -1.15, "asymmetry": 0.48, "Vzz_axis": "at 78° to its shortest bond (to Y)"}}}, "ground_state": {"method": "r²SCAN+rVV10", "program": "dft", "energy_above_hull_meV_per_atom": 0, "magnetic_order": "none"}, "notes_on_the_results": {"notes": ["At Sn, a coarser mesh of k-points changes the quadrupole splitting by 0.01 mm/s.", "By Löwdin's projections, Sn's valence shell holds 1.35 s and 3.40 p electrons, of which the p orbital along the axis of Vzz holds 1.15 electrons, and the two across it 1.13 each on average. These counts move charge from anions to cations, so they compare only between sites with like neighbours, and to about 0.03 electron. In our tests an imbalance of under 0.2 electron followed the gradient poorly. In a few test crystals an s electron was worth about +3.6 mm/s of shift, and a p electron −0.4."]}, "run_times": {"this_property": ["r²SCAN+rVV10 single point with electric field gradients, 2 runs (12 atoms): 17 s (288 k-points) and 29 s (600 k-points) on 16 vCPUs (AMD EPYC).", "r²SCAN+rVV10 single point (12 atoms, 288 k-points): 21 s on 16 vCPUs (AMD EPYC).", "Together these used 18 vCPU-minutes."]}}